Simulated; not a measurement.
{"formula": "Mg3Cr3O8", "space_group": "R-3m", "property": "band gap", "method": {"name": "HSE06, without phonons or spin–orbit coupling", "program": "The DFT code, with its own PAW data", "known_error": "In our tests on 44 magnetic insulators of 3d metals, HSE06 missed the measured gap, mostly an edge of absorption, by 0.7 eV on average, and was usually too wide."}, "notes": ["HSE06 can hold up moments and open a false gap in a compound that is really a metal, as many with one d electron or a mixed valence are.", "The remaining notes are on the crystal's structure and ground state.", "r²SCAN+U can choose the wrong magnetic order, or give one to a crystal that really has none."], "caution": "The crystal's structure or ground state is in some doubt; see the notes after the results.", "values": {"band_gap_eV": 0.4, "gap_type": null, "least_direct_gap_eV": null, "sizes_of_the_largest_moments_within_atomic_spheres_μB": {"Cr": 2.56}}, "structure": {"cell": {"a": 5.9, "c": 14.407}, "sites": [["Mg", "3a", 0, 0, 0], ["Mg", "6c", 0, 0, 0.3789], ["Cr", "9d", 0.5, 0, 0.5], ["O", "6c", 0, 0, 0.2405], ["O", "18h", 0.1531, 0.8469, 0.0924]], "relaxed_in": "r²SCAN+U (U = 1 eV on Cr)", "starting_structure": "a calculated one from the Alexandria database"}, "ground_state": {"method": "r²SCAN+U", "program": "dft", "energy_above_hull_meV_per_atom": 19, "band_gap_eV": 0.0, "magnetic_order": "ferromagnetic"}, "notes_on_the_results": {"notes": ["By itself the majority spin has a gap of 0.40 eV, and the minority spin one of 4.28.", "The band edges were sought over the whole zone, but the least direct gap wasn't.", "HSE06's state is the lowest that the DFT code found in a search among other orbitals, spin states and valences, in the ground state's cell and magnetic order.", "It lies 3.2 meV per atom below the state that HSE06 reaches without a search, which over the whole zone has no gap, or one under 0.05 eV.", "Atoms of Cr whose moments are alike in size in r²SCAN+U, at about 2.25 μB, have from 1.98 to 2.56 μB in it.", "Its electrons have less symmetry than the structure, which wasn't relaxed in that state.", "A distortion would probably widen the gap.", "The search can miss a lower state, and doesn't try orders of the charges or orbitals that need a larger cell.", "The gap is from a k-mesh of 125 points, and changes by under 1% on one of 343.", "The remaining notes are on the crystal's structure and ground state.", "The crystal comes out as a metal with its U, which suits insulators: a U favours moments, and an order of charges or orbitals that would open a gap can be missed."]}, "run_times": {"this_property": ["HSE06 single point (14 atoms, 5×5×5 k-mesh, spin-polarised): 27 s on 16 vCPUs (Intel Xeon).", "HSE06 search for a lower state of the electrons (14 atoms, 5×5×5 k-mesh, spin-polarised): 7.8 min on 16 vCPUs (Intel Xeon).", "HSE06 single point with a search for the band edges (14 atoms, 5×5×5 k-mesh, spin-polarised): 31 s on 16 vCPUs (Intel Xeon).", "HSE06 single point with a search for the band edges, on a denser k-mesh (14 atoms, 7×7×7 k-mesh, spin-polarised): 84 s on 16 vCPUs (Intel Xeon).", "HSE06 single point, repeated for the band edges of the state without a search (14 atoms, 5×5×5 k-mesh, spin-polarised): 59 s on 16 vCPUs (Intel Xeon).", "HSE06 single point for the band edges of the state without a search (14 atoms, 5×5×5 k-mesh, spin-polarised): 59 s on 16 vCPUs (Intel Xeon).", "Together these used 3.2 vCPU-hours."]}}